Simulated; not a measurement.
{"material": "amorphous La₀.₈Zr₀.₂O₀.₉₇N₀.₄₂ on GaN", "family": "amorphous insulators on GaN and silicon carbide", "design": {"channel": "GaN", "host": "La", "guest": "Zr", "share": 0.2, "nitrogen": 0.3}, "what": "one cell of amorphous La₀.₈Zr₀.₂O₀.₉₇N₀.₄₂", "formula": "La32Zr8N16O40", "method": "Quenched from the melt with the learned potential PET-MAD, which also gave the vibrations, and relaxed with its cell in r²SCAN (our DFT code). The gap with vibrations is from one snapshot, so its difference from the gap at rest is noisy. A gap is at Γ. It passes over one filled level for every 20 anions, and up to as many empty ones that are spread over fewer than ten atoms. The optical permittivity is from r²SCAN in VASP.", "check_against_measurements": {"summary": "Barriers for holes were compared with 18 photoemission values from three groups, mostly of simple oxides on GaN. A change of insulator within one group's values was 0.63 eV off, against 1.03 eV for predicting no change, but among the metal oxides alone it was hardly better than predicting no change. Barriers for electrons failed the same check (1.6 eV off, no better than no change), and oxynitrides, the interface's own dipole and the other properties are unchecked.", "properties": {"barrier for holes": {"bar": "missed, with an error in a change of 0.63 eV, where 0.5 was allowed and predicting no change gives 1.03", "least_change_taken_as_resolved": "0.65 eV"}}, "failed": {"barrier for electrons": "an error in a change of 1.63 eV, against a bar of 0.50 and 1.60 for predicting no change"}}, "known_limit": "Against 12 measured cases on GaN and SiC, ten of this method's conduction edges were within about 0.8 eV, as often high as low. MgO's was about 3 eV too low, and that of an oxide of Al and Ti 1.5 eV too high. So a change in the barrier for electrons between insulators was no better than predicting none.", "caveats": ["By our own rule, a cell is partly crystallised if its cations' strongest Bragg peak is over half a perfect crystal's. Glassy ones have 0.15 to 0.4 of it, and some lie between.", "The hybrid's gaps of these glasses can miss those of real films by about 2 eV either way. Silica's is 9.9 eV against a measured 8.9 (Afanas'ev and Stesmans, 2000), and MgO's barriers on GaN are 2.3 eV for holes and 0.1 for electrons, against a measured 1.2 and 2.8 (Supardan and colleagues, 2019)."], "quench_ps": 13.8, "partly_crystallised": false, "density_g_cm3": 5.847, "optical_permittivity_zz": 4.866, "gap_ev": {"r2scan": 2.317, "hse06": 3.049, "dielectric_dependent_pbe0": 3.46, "dielectric_dependent_pbe0_with_vibrations": 3.286}, "cations": {"La": {"anions_around": 5.969, "median_bond_angstrom": 2.455}, "Zr": {"anions_around": 5.5, "median_bond_angstrom": 2.167}}, "largest_force_left_ev_angstrom": 0.352, "structure_from_learned_potential": {"lattice_angstrom": [[11.948, 0.0, 0.0], [0.0, 11.948, 0.0], [0.0, 0.0, 11.948]], "sites_fractional": [["O", 0.9742, 0.9092, 0.775], ["La", 0.7903, 0.8359, 0.7096], ["Zr", 0.3229, 0.0347, 0.6798], ["O", 0.7613, 0.4666, 0.7518], ["La", 0.507, 0.0097, 0.9238], ["La", 0.5697, 0.3353, 0.3876], ["N", 0.0713, 0.3805, 0.7807], ["N", 0.7324, 0.6617, 0.6118], ["O", 0.4247, 0.2226, 0.9738], ["O", 0.4225, 0.9905, 0.0991], ["La", 0.3066, 0.1451, 0.1279], ["O", 0.0967, 0.5337, 0.2698], ["La", 0.2536, 0.5388, 0.6992], ["O", 0.5247, 0.9259, 0.3362], ["La", 0.6437, 0.9921, 0.1906], ["La", 0.1629, 0.8781, 0.4426], ["La", 0.168, 0.354, 0.2968], ["N", 0.1934, 0.9075, 0.6461], ["La", 0.7755, 0.3168, 0.6157], ["N", 0.2312, 0.1737, 0.6412], ["Zr", 0.3625, 0.5918, 0.4365], ["La", 0.2203, 0.2802, 0.8407], ["O", 0.0447, 0.7904, 0.2896], ["O", 0.9104, 0.9795, 0.0246], ["O", 0.5056, 0.4634, 0.1504], ["Zr", 0.0394, 0.3787, 0.6114], ["N", 0.8804, 0.6653, 0.847], ["N", 0.058, 0.6001, 0.6742], ["Zr", 0.7543, 0.5548, 0.4557], ["N", 0.1819, 0.422, 0.5216], ["La", 0.5181, 0.2855, 0.8024], ["N", 0.4167, 0.6532, 0.5856], ["N", 0.6531, 0.1081, 0.0201], ["O", 0.3174, 0.9627, 0.8428], ["O", 0.3917, 0.4227, 0.421], ["O", 0.7124, 0.1949, 0.4712], ["O", 0.2872, 0.21, 0.3115], ["O", 0.6903, 0.201, 0.7494], ["La", 0.0182, 0.9642, 0.1987], ["La", 0.762, 0.4928, 0.9399], ["La", 0.0115, 0.233, 0.0473], ["La", 0.0467, 0.0774, 0.6479], ["N", 0.8969, 0.4746, 0.5438], ["O", 0.1977, 0.7195, 0.8131], ["O", 0.7179, 0.9118, 0.54], ["La", 0.6146, 0.067, 0.6185], ["O", 0.4336, 0.958, 0.5704], ["La", 0.891, 0.159, 0.3876], ["La", 0.3648, 0.7851, 0.7513], ["N", 0.9572, 0.2294, 0.5672], ["O", 0.2727, 0.9539, 0.2977], ["O", 0.9904, 0.2755, 0.2494], ["O", 0.1347, 0.069, 0.0843], ["O", 0.2829, 0.6698, 0.1148], ["O", 0.0798, 0.8253, 0.0683], ["La", 0.05, 0.6067, 0.4576], ["La", 0.7926, 0.0803, 0.8938], ["O", 0.5777, 0.4253, 0.9233], ["N", 0.9892, 0.7895, 0.5454], ["O", 0.0197, 0.0177, 0.426], ["La", 0.8841, 0.7614, 0.0186], ["O", 0.4657, 0.1056, 0.7511], ["O", 0.8869, 0.6225, 0.3548], ["O", 0.5368, 0.1745, 0.2474], ["Zr", 0.1203, 0.6801, 0.1695], ["O", 0.2272, 0.6866, 0.4143], ["La", 0.3999, 0.5434, 0.9985], ["Zr", 0.3238, 0.3079, 0.5548], ["O", 0.4637, 0.2088, 0.5165], ["Zr", 0.8712, 0.5829, 0.6869], ["O", 0.7166, 0.4635, 0.3046], ["N", 0.6717, 0.9575, 0.7989], ["O", 0.4527, 0.6465, 0.8395], ["La", 0.121, 0.9549, 0.9215], ["N", 0.6394, 0.4454, 0.534], ["La", 0.5785, 0.285, 0.089], ["N", 0.3748, 0.3783, 0.6968], ["La", 0.9008, 0.4886, 0.2053], ["O", 0.6871, 0.7052, 0.3787], ["O", 0.828, 0.9837, 0.2766], ["O", 0.2588, 0.4758, 0.8953], ["O", 0.7707, 0.614, 0.0947], ["La", 0.4102, 0.073, 0.3839], ["La", 0.8534, 0.8257, 0.4043], ["La", 0.0724, 0.5567, 0.8899], ["La", 0.6149, 0.6242, 0.211], ["O", 0.1783, 0.3034, 0.0831], ["La", 0.5737, 0.5521, 0.6843], ["O", 0.4588, 0.683, 0.3373], ["O", 0.0737, 0.134, 0.8587], ["O", 0.8585, 0.3613, 0.0401], ["Zr", 0.0694, 0.7838, 0.6956], ["La", 0.5552, 0.7986, 0.4813], ["O", 0.5802, 0.8064, 0.131], ["La", 0.3915, 0.8272, 0.1973], ["N", 0.0052, 0.6077, 0.0704]]}, "structure_after_r2scan": {"lattice_angstrom": [[11.88, 0.44, 0.163], [0.44, 11.939, 0.153], [0.163, 0.153, 12.112]], "sites_fractional": [["O", 0.9725, 0.9011, 0.7715], ["La", 0.7992, 0.8002, 0.7071], ["Zr", 0.3223, 0.0535, 0.674], ["O", 0.7695, 0.4214, 0.7741], ["La", 0.5039, 0.9912, 0.9118], ["La", 0.597, 0.3338, 0.4017], ["N", 0.0512, 0.4076, 0.7474], ["N", 0.7504, 0.6338, 0.6287], ["O", 0.3854, 0.224, 0.9525], ["O", 0.4456, 0.0072, 0.0972], ["La", 0.2731, 0.1102, 0.1076], ["O", 0.2146, 0.5761, 0.321], ["La", 0.2111, 0.5524, 0.7085], ["O", 0.5382, 0.9342, 0.325], ["La", 0.6594, 0.0081, 0.1741], ["La", 0.1583, 0.9149, 0.4221], ["La", 0.1824, 0.3867, 0.2294], ["N", 0.1863, 0.9491, 0.6377], ["La", 0.7971, 0.2949, 0.6269], ["N", 0.2275, 0.2053, 0.6531], ["Zr", 0.3445, 0.5943, 0.4544], ["La", 0.2276, 0.3081, 0.8525], ["O", 0.0872, 0.79, 0.2903], ["O", 0.828, 0.9391, 0.0544], ["O", 0.509, 0.4688, 0.1346], ["Zr", 0.0663, 0.3555, 0.5889], ["N", 0.8584, 0.6224, 0.8763], ["N", 0.0219, 0.6462, 0.6842], ["Zr", 0.7708, 0.5471, 0.481], ["N", 0.2017, 0.4495, 0.5382], ["La", 0.5386, 0.2642, 0.8198], ["N", 0.4394, 0.652, 0.5806], ["N", 0.6316, 0.1375, 0.9835], ["O", 0.309, 0.9708, 0.8359], ["O", 0.42, 0.438, 0.4429], ["O", 0.7263, 0.1901, 0.4782], ["O", 0.3344, 0.24, 0.2237], ["O", 0.7058, 0.1555, 0.7302], ["La", 0.9858, 0.9265, 0.1769], ["La", 0.7406, 0.4699, 0.9555], ["La", 0.9883, 0.2201, 0.0419], ["La", 0.041, 0.0911, 0.6854], ["N", 0.9233, 0.4633, 0.5452], ["O", 0.1863, 0.7478, 0.8066], ["O", 0.7003, 0.8906, 0.552], ["La", 0.6134, 0.0687, 0.5909], ["O", 0.4255, 0.9665, 0.5582], ["La", 0.914, 0.1725, 0.3739], ["La", 0.3526, 0.7849, 0.7087], ["N", 0.9787, 0.2092, 0.546], ["O", 0.2919, 0.9803, 0.2849], ["O", 0.0105, 0.3144, 0.2589], ["O", 0.1031, 0.0317, 0.0658], ["O", 0.3135, 0.6981, 0.1052], ["O", 0.0731, 0.779, 0.0465], ["La", 0.0533, 0.6201, 0.4647], ["La", 0.7904, 0.0539, 0.8866], ["O", 0.5515, 0.4354, 0.9041], ["N", 0.9813, 0.8339, 0.5195], ["O", 0.0455, 0.0372, 0.3241], ["La", 0.7545, 0.7693, 0.0011], ["O", 0.4746, 0.0949, 0.742], ["O", 0.8947, 0.6297, 0.3625], ["O", 0.5768, 0.1756, 0.2565], ["Zr", 0.1626, 0.6752, 0.1823], ["O", 0.2134, 0.7113, 0.5461], ["La", 0.4, 0.5607, 0.9728], ["Zr", 0.343, 0.3282, 0.5745], ["O", 0.466, 0.2064, 0.5112], ["Zr", 0.8996, 0.5334, 0.7187], ["O", 0.7246, 0.4618, 0.3211], ["N", 0.6853, 0.8941, 0.8534], ["O", 0.4531, 0.6681, 0.8267], ["La", 0.1245, 0.918, 0.9046], ["N", 0.6645, 0.4289, 0.549], ["La", 0.5115, 0.2766, 0.1023], ["N", 0.3808, 0.384, 0.7187], ["La", 0.893, 0.4884, 0.2137], ["O", 0.677, 0.69, 0.3909], ["O", 0.8192, 0.9894, 0.2861], ["O", 0.2321, 0.4996, 0.9014], ["O", 0.7545, 0.5944, 0.1102], ["La", 0.4236, 0.0945, 0.3571], ["La", 0.8245, 0.8287, 0.406], ["La", 0.0523, 0.615, 0.9376], ["La", 0.6012, 0.6028, 0.2327], ["O", 0.1584, 0.2783, 0.0495], ["La", 0.5743, 0.5378, 0.6942], ["O", 0.4265, 0.6973, 0.3468], ["O", 0.9946, 0.1261, 0.8738], ["O", 0.8583, 0.3637, 0.0637], ["Zr", 0.0736, 0.8073, 0.6585], ["La", 0.539, 0.7954, 0.479], ["O", 0.5959, 0.7935, 0.1225], ["La", 0.4136, 0.8385, 0.1975], ["N", 0.0834, 0.5435, 0.1292]]}, "run_times": ["r²SCAN and HSE06 on the channel's crystal in our DFT code (4 atoms): 11 s on 16 vCPUs (Intel Xeon).", "melt, quench and vibrations of the glass with PET-MAD, 6 runs (96 atoms): 1,643 to 3,954 s each on 4 vCPUs (AMD EPYC).", "r²SCAN relaxation of the glass in our DFT code, 6 runs (96 atoms): 347 to 2,919 s each on 16 vCPUs (AMD EPYC, Intel Xeon).", "levels of the glass in our DFT code, once with HSE06 and twice with dielectric-dependent PBE0, 6 runs (96 atoms): 234 to 746 s each on 16 vCPUs (AMD EPYC, Intel Xeon).", "melt and quench of the insulator on the channel with PET-MAD, 10 runs (274 atoms): 564 to 1,805 s each on 16 vCPUs (AMD EPYC, Intel Xeon).", "r²SCAN relaxation of the stack in our DFT code, 10 runs (364 atoms): 614 to 1,422 s each on 16 vCPUs (AMD EPYC, Intel Xeon)."]}